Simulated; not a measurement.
{"formula": "Ag6Ge2O7", "space_group": "P2_1", "property": "relaxed structure and formation energy", "method": {"name": "r²SCAN", "program": "dft", "known_error": "On oxides and halides in our tests, it missed measured formation enthalpies by 0.07 eV per atom and volumes by 1% on average. Its competing phases and elements may have used any of our builds. Put on one zero, their energies agreed within 0.13 meV per atom in nine of ten, but about one magnetic run in fifty ended in another state."}, "notes": ["The hull is built from a list of measured and predicted phases of these elements, in the same method. Most of those were relaxed by a learned potential and then loosely by DFT, which in a few left the potential's cell as it was.", "In our tests the cohesive energies of 22 transition metals missed by 0.4 eV per atom on average, and a compound carries its elements' errors in proportion.", "A label such as Ag1 counts that element's sites, in the structure's order.", "The formation energy is relative to fcc Ag, diamond Ge and O₂ molecules.", "Our list of phases has no other structure of this formula, so none was compared.", "r²SCAN puts Cu's and Ag's filled d levels too high, so such a compound's gap is typically 0.8 to 1.5 eV too narrow, and can close."], "caution": "Some of these results are doubtful; see the notes after them.", "values": {"formation_energy_eV_per_atom": -0.81, "energy_above_hull_meV_per_atom": 17, "cohesive_energy_eV_per_atom": 3.8, "band_gap_eV": 0.28, "gap_is_direct": false, "least_direct_gap_eV": 0.42, "density_g_per_cm3": 6.89, "volume_Å3_per_atom": 14.54, "magnetic_order": "none", "dimensions_of_bonding": 3, "is_polar": true, "nearest_neighbours_Å": {"Ge–O": 1.74, "Ag–O": 2.15}, "neighbours": {"Ag1": "4 O (2 at 2.16, 1 at 2.74 and 1 at 2.90 Å, the nearest two 171° apart) and 3 Ag (1 at 2.98, 1 at 3.07 and 1 at 3.17 Å) [AgO₄, with angles of 76 to 171°]", "Ag2": "4 O (3 at 2.29 to 2.43 and 1 at 2.92 Å) and 4 Ag at 2.75 to 2.98 Å [2 more O at 3.20 to 3.29 Å]", "Ag3": "4 O at 2.29 to 2.68 Å and 3 Ag (1 at 2.78 and 2 at 2.86 Å) [AgO₄, all to one side, with angles of 78 to 151°]", "Ag4": "4 O (2 at 2.35, 1 at 2.37 and 1 at 2.76 Å) and 4 Ag at 2.87 to 3.13 Å [1 more O at 3.20 Å]", "Ag5": "3 O (1 at 2.16, 1 at 2.19 and 1 at 2.50 Å, the nearest two 169° apart) and 4 Ag at 2.86 to 3.17 Å", "Ag6": "4 O at 2.23 to 2.58 Å and 2 Ag at 2.97 and 2.98 Å [AgO₄, with angles of 77 to 153°]", "Ag7": "3 O (2 at 2.18 and 1 at 2.55 Å, the nearest two 168° apart) and 3 Ag (1 at 2.87, 1 at 2.96 and 1 at 3.12 Å) [1 more O at 3.04 Å]", "Ag8": "5 O (2 at 2.16 to 2.24 and 3 at 2.76 to 2.85 Å, the nearest two 170° apart) and 3 Ag (1 at 2.93, 1 at 2.98 and 1 at 3.07 Å)", "Ag9": "3 O (1 at 2.15, 1 at 2.20 and 1 at 2.43 Å) and 2 Ag at 2.75 and 3.12 Å [AgO₃, flat, with angles of 92, 105 and 162°]", "Ag10": "4 O (2 at 2.20 to 2.23 and 2 at 2.54 to 2.72 Å, the nearest two 160° apart) and 2 Ag at 2.86 and 2.98 Å [AgO₄, with angles of 80 to 160°]", "Ag11": "4 O at 2.22 to 2.59 Å, 3 Ag (1 at 2.78, 1 at 3.13 and 1 at 3.17 Å) and 1 Ge at 3.17 Å", "Ag12": "3 O (2 at 2.15 and 1 at 2.75 Å, the nearest two 173° apart), 4 Ag at 2.98 to 3.25 Å and 1 Ge at 3.14 Å [2 more O at 3.18 to 3.25 Å]", "Ge1, Ge2, Ge3 and Ge4": "4 O at 1.74 to 1.80 Å [GeO₄ tetrahedron, angles 106 to 114°]", "O1, O6, O8, O10 and O11": "1 Ge at 1.74 to 1.76 Å and 3 Ag at 2.15 to 2.55 Å", "O2": "1 Ge at 1.78 Å and 3 Ag (1 at 2.15, 1 at 2.16 and 1 at 2.54 Å)", "O3 and O4": "1 Ge at 1.77 Å and 4 Ag (3 at 2.18 to 2.43 and 1 at 2.76 Å)", "O5 and O7": "1 Ge at 1.74 to 1.75 Å and 4 Ag (2 at 2.15 to 2.29 and 2 at 2.68 to 2.75 Å)", "O9": "1 Ge at 1.74 Å and 4 Ag (1 at 2.16 and 3 at 2.50 to 2.82 Å)", "O12": "2 Ge at 1.79 and 1.80 Å (122° apart) and 1 Ag at 2.59 Å", "O13": "2 Ge at 1.77 and 1.79 Å (131° apart) and 2 Ag at 2.58 and 2.85 Å", "O14": "1 Ge at 1.74 Å and 4 Ag (1 at 2.16, 1 at 2.43 and 2 at 2.90 to 2.92 Å)"}, "shortest_distances_of_other_pairs_Å": {"Ge–Ge": 3.14}, "lowest_mixture_of_other_formulas": [{"formula": "Ag4GeO4", "space_group": "P4_2/n", "share_of_atoms": 0.9, "formation_energy_eV_per_atom": -0.717, "structure_is_by_analogy": true}, {"formula": "GeO2", "space_group": "P4_2/mnm", "share_of_atoms": 0.1, "formation_energy_eV_per_atom": -1.818, "structure_is_from": "the Materials Project"}], "energy_above_that_mixture_meV_per_atom": 17}, "measured": ["The calculation began from the structure of COD 1509941 (doi:10.1002/zaac.19966220317).", "Measured: volume 14.50 Å³/atom (diffraction)."], "structure": {"cell": {"a": 5.397, "b": 10.104, "c": 15.996, "beta": 90.42}, "sites": [["Ag", "2a", 0.1911, -0.0048, 0.1735], ["Ag", "2a", 0.2026, 0.3278, 0.5734], ["Ag", "2a", 0.2284, 0.2889, 0.0844], ["Ag", "2a", 0.2202, 0.9861, 0.678], ["Ag", "2a", 0.2019, 0.7812, 0.8123], ["Ag", "2a", 0.1977, 0.7715, 0.5511], ["Ag", "2a", 0.2205, 0.4987, 0.4234], ["Ag", "2a", 0.2214, 0.5286, 0.7055], ["Ag", "2a", 0.2418, 0.7828, 0.3479], ["Ag", "2a", 0.2018, 0.7288, 0.0143], ["Ag", "2a", 0.2198, 0.5, 0.1958], ["Ag", "2a", 0.3215, 0.4793, 0.9241], ["Ge", "2a", 0.211, 0.2513, 0.7956], ["Ge", "2a", 0.2554, 0.0344, 0.9351], ["Ge", "2a", 0.2706, 0.0549, 0.4702], ["Ge", "2a", 0.2766, 0.2389, 0.3045], ["O", "2a", -0.0008, 0.1672, 0.7311], ["O", "2a", 0.053, 0.3425, 0.8742], ["O", "2a", 0.0503, 0.7288, 0.6895], ["O", "2a", 0.0545, 0.5501, 0.5427], ["O", "2a", 0.0692, 0.5388, 0.0683], ["O", "2a", 0.3652, 0.1193, 0.5662], ["O", "2a", 0.3778, 0.097, 0.028], ["O", "2a", 0.3569, 0.8695, 0.9236], ["O", "2a", 0.393, 0.1684, 0.2137], ["O", "2a", 0.3714, 0.4056, 0.3119], ["O", "2a", 0.3882, 0.8948, 0.4554], ["O", "2a", 0.3835, 0.1249, 0.8494], ["O", "2a", 0.4093, 0.1563, 0.3917], ["O", "2a", 0.4175, 0.3509, 0.7411]], "relaxed_in": "r²SCAN", "before_relaxation": {"source": "a measured one from the Crystallography Open Database", "space_group": "P2_1", "cell": {"a": 5.371, "b": 9.983, "c": 16.225, "beta": 90.9}, "sites": [["Ag", "2a", 0.1789, 0, 0.173], ["Ag", "2a", 0.201, 0.3117, 0.5755], ["Ag", "2a", 0.2115, 0.2968, 0.0753], ["Ag", "2a", 0.2202, 0.9814, 0.6762], ["Ag", "2a", 0.2318, 0.7731, 0.8157], ["Ag", "2a", 0.2396, 0.756, 0.5505], ["Ag", "2a", 0.2412, 0.5027, 0.4311], ["Ag", "2a", 0.2534, 0.5299, 0.7051], ["Ag", "2a", 0.2551, 0.7755, 0.3346], ["Ag", "2a", 0.2558, 0.7326, 0.0377], ["Ag", "2a", 0.2569, 0.5133, 0.1986], ["Ag", "2a", 0.3204, 0.4891, 0.9233], ["Ge", "2a", 0.214, 0.2491, 0.8024], ["Ge", "2a", 0.2388, 0.0258, 0.9412], ["Ge", "2a", 0.2444, 0.0403, 0.4611], ["Ge", "2a", 0.2472, 0.2445, 0.3045], ["O", "2a", 0.0219, 0.1622, 0.7329], ["O", "2a", 0.0478, 0.3421, 0.8766], ["O", "2a", 0.0803, 0.74, 0.6893], ["O", "2a", 0.0811, 0.5311, 0.5548], ["O", "2a", 0.0845, 0.5251, 0.0682], ["O", "2a", 0.3267, 0.1036, 0.5566], ["O", "2a", 0.3498, 0.0931, 0.033], ["O", "2a", 0.3519, 0.8619, 0.9299], ["O", "2a", 0.3554, 0.1796, 0.2134], ["O", "2a", 0.3579, 0.4078, 0.3185], ["O", "2a", 0.3698, 0.8811, 0.4484], ["O", "2a", 0.3771, 0.1224, 0.8611], ["O", "2a", 0.3784, 0.1459, 0.3857], ["O", "2a", 0.4307, 0.3513, 0.7553]]}}, "notes_on_the_results": {"notes": ["DFT reaches this structure both by itself and after a learned potential has taken the relaxation's first steps. No distortion of lower symmetry was looked for, except any that an order of spins or orbitals brings, so the crystal may be unstable against one.", "With a gap as narrow as this crystal's, r²SCAN can put the wrong valley lowest, as it does in Ge.", "The crystal's relaxation moved far from the starting structure.", "Through its 3 to 5 O, each Ag shares a face with 0 to 1 Ag, edges with 0 to 3 Ag and 0 to 1 Ge, and corners with 4 to 7 Ag (Ag–O–Ag 68 to 149°) and 3 to 5 Ge. Through its 4 O, Ge1 shares corners with 11 Ag and 1 Ge (Ge–O–Ge 122°). Through their 4 O, Ge2 and Ge3 each share corners with 12 Ag and 1 Ge (Ge–O–Ge 122 to 131°). Through its 4 O, Ge4 shares an edge with 1 Ag, and corners with 11 Ag and 1 Ge (Ge–O–Ge 131°).", "The Ag₄GeO₄ in the mixture lies 17 meV per atom below a measured form, which is in space group P-1 (COD 8103406).", "The relaxed crystal is itself among the listed phases, one from the Materials Project, and the Materials Project or the COD lists a sample in its space group.", "No lower state came from starting with parallel or opposed spins.", "The band gap is indirect, from the zone-boundary point k = (0.5, 0, −0.5) to Γ. The least direct gap lies at Γ. Here k is in the reciprocal axes of the conventional cell."]}, "run_times": {"relaxation_and_ground_state": ["The learned potential PET-MAD, first guess at the structure, which DFT may not use (60 atoms): 28 s on 4 vCPUs (AMD EPYC).", "r²SCAN single point, 8 runs (60 atoms): from 21 s (16 k-points, spin-polarised, light settings) to 1.9 min (48 k-points) on 16 vCPUs, summing to 6.8 min.", "r²SCAN relaxation, 2 runs (60 atoms): 81 s (12 k-points, 8 steps) and 2.8 min (30 k-points, 7 steps) on 16 vCPUs (Intel Xeon).", "r²SCAN single point with band energies, 2 runs (60 atoms, 30 k-points): 57 s (bands at 20 k-points) and 1.7 min (bands at 84 k-points) on 16 vCPUs (AMD EPYC).", "Together these used 3.7 vCPU-hours."]}}